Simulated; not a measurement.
{"formula": "Tl2Nb6VCl18", "space_group": "R-3", "property": "magnetocrystalline anisotropy and orbital moments", "method": {"name": "r²SCAN with spin–orbit coupling, in the projected form, by second variation", "program": "dft", "known_error": "On insulators with first-row d³ or high-spin d⁵ ions in our tests, it missed the measured anisotropy by up to 0.35 meV per magnetic atom. On eight of those in the DFT code, second variation missed by up to 0.13 meV, which was half of that crystal's measured value, and gave the wrong sign for one with a tiny anisotropy. r²SCAN has no unique form for spins that can tilt. On 60 random magnets with small cells, in the DFT code but with older PAW data and coarser k-meshes, the spin–orbit part in its multicollinear form, which we trust less, differed from the projected form's by a median of 21%, and had the other sign for 6. In the projected form, second variation came within 10% of self-consistent runs for 56 of the 58 of those that had both."}, "notes": ["These values belong to the calculated collinear order, which may well not be the real one, and another order would have others.", "With so heavy an element, second variation can be a third off a self-consistent result.", "The anisotropy is for 0 K, and includes the dipolar energy. We haven't tested the orbital moments against measurements.", "The remaining notes are on the crystal's structure and ground state.", "In our tests on five chlorides and bromides, the gap in r²SCAN with a U was up to 1.5 eV too narrow.", "r²SCAN+U can choose the wrong magnetic order, or give one to a crystal that really has none."], "caution": "Some of these results are doubtful; see the notes after them.", "values": {"anisotropy_constant_MJ_per_m3": -0.0023, "anisotropy_energy_meV_per_magnetic_atom": -0.009, "easy_plane_at_right_angles_to": "c", "direction_is_clear_of_the_known_error": false, "spin_magnetisation_T": 0.06, "orbital_moments_μB": {"spins along c": {"V": -0.028}, "spins along a": {"V": -0.029}}}, "structure": {"cell": {"a": 9.202, "c": 25.345}, "sites": [["Tl", "6c", 0, 0, 0.278], ["Nb", "18f", 0.0439, 0.2016, 0.547], ["V", "3a", 0, 0, 0], ["Cl", "18f", 0.029, 0.2409, 0.9419], ["Cl", "18f", 0.0482, 0.2442, 0.1675], ["Cl", "18f", 0.0508, 0.2364, 0.389]], "relaxed_in": "r²SCAN+U (U = 1 eV on V)", "starting_structure": "a measured one from the Crystallography Open Database"}, "ground_state": {"method": "r²SCAN+U", "program": "dft", "energy_above_hull_meV_per_atom": 2, "magnetic_order": "ferromagnetic", "kind_of_order_is_decided_in_this_method": false}, "notes_on_the_results": {"notes": ["Spin–orbit coupling is added to the collinear state by second variation. In r²SCAN the spin moments within atomic spheres are V 2.52 μB. This calculation leaves out the U, so its moments and gap differ from the ground state's. Without spin–orbit coupling, and on a rough k-mesh, the gap is about 0.9 eV.", "The spins come out lying in the plane at right angles to c. Along c they cost 0.0090 meV per magnetic atom more, so K = −0.0023 MJ/m³, to within about 0.0001 from the k-points and their smearing. K is less than semilocal functionals usually miss by in an insulator, so which direction is easier isn't settled.", "In meV per magnetic atom, the energy along a less that along c is made of −0.0084 from spin–orbit coupling in second variation and −0.0006 from the dipolar fields between the atoms (without a sample's shape). Half the change in each element's spin–orbit energy is Tl +0.0013, Nb −0.0038, V −0.0062, Cl +0.0001. That splits what two elements cause together equally between them, and would add up to the first part if second order were exact.", "Orbital moments are means over a site's atoms, projected on orthogonalised (Löwdin) atomic orbitals, in second variation, and positive where parallel to the atom's spin.", "The anisotropy field 2|K|/M would be 0.103 T, but no field, magnetic hardness or energy product is given as a value, since K's sign isn't settled.", "The dipolar part is summed over the spin density of the run without spin–orbit coupling. It leaves out each atom's field on itself, taking an atom to be all the points that lie nearest to it. With touching spheres as the atoms, it would be −0.0008 meV per magnetic atom, in place of −0.0006.", "In its projected form, r²SCAN sees the spin density only along the direction that is being tested, so a tilt of the spins away from that direction has no exchange field.", "The finest k-mesh has 216 points, with a smearing of 0.05 eV. The directions are compared by their free energies at that smearing. The PAW data and the cutoff, of 429 eV, are the defaults of the DFT code.", "The remaining notes are on the crystal's structure and ground state.", "The magnetic order is undecided, since the lowest states are too close to rank with confidence. The spins lie 9.2 Å or more apart and hardly couple, so they would be paramagnetic at all but the lowest temperatures."]}, "run_times": {"this_property": ["r²SCAN single point (27 atoms, 3×3×3 k-mesh, spin-polarised): 16 s on 8 vCPUs (Intel Xeon).", "NumPy and SciPy, dipolar sum over the spin density: 23 s on 8 vCPUs (Intel Xeon).", "r²SCAN single point with force-theorem magnetic anisotropy, continued from the converged state (27 atoms, 3×3×3 k-mesh, 6×6×6 k-mesh for the non-self-consistent bands, spin-polarised): 2.2 min on 8 vCPUs (Intel Xeon).", "Together these used 23 vCPU-minutes."]}}